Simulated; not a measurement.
{"formula": "C25H28N2O12S2", "space_group": "P1", "property": "spin–orbit splittings at the band edges", "method": {"name": "r²SCAN with spin–orbit coupling", "program": "dft", "known_error": "In our tests on 11 semiconductors with no atom heavier than tellurium, r²SCAN's split-off energies were typically 5% under the measured ones (in Carrier and Wei, arXiv:cond-mat/0403409), while its gaps are usually too narrow, and its spin splittings have had only one test against measurement (Sakano et al., arXiv:1205.3005)."}, "notes": ["The bands, and so the gap, were made self-consistent with spin–orbit coupling, with no atom moved.", "Coordinates of k are in the reciprocal axes of the conventional cell.", "The remaining notes are on the crystal's structure and ground state.", "In a crystal of molecules, the gap in r²SCAN+rVV10 was typically 35 to 45% narrower than by G₀W₀ in our tests."], "structure": {"cell": {"a": 7.176, "b": 8.113, "c": 11.401, "alpha": 87.49, "beta": 84.78, "gamma": 84.92}, "sites": [["C", "1a", 0, 0, 0], ["C", "1a", -0.0078, 0.2484, 0.1283], ["C", "1a", 0.0334, 0.1529, 0.552], ["C", "1a", 0.106, 0.0925, 0.0842], ["C", "1a", 0.1206, 0.8494, 0.9529], ["C", "1a", 0.2388, 0.7672, 0.4032], ["C", "1a", 0.2451, 0.5147, 0.2846], ["C", "1a", 0.3247, 0.4641, 0.7975], ["C", "1a", 0.3571, 0.6131, 0.3602], ["C", "1a", 0.379, 0.3091, 0.7378], ["C", "1a", 0.4777, 0.3038, 0.632], ["C", "1a", 0.506, -0.0035, 0.6176], ["C", "1a", 0.5353, 0.1542, 0.5678], ["C", "1a", 0.5631, 0.8558, 0.5552], ["C", "1a", 0.6243, 0.1674, 0.4533], ["C", "1a", 0.6502, 0.8723, 0.4415], ["C", "1a", 0.6808, 0.0273, 0.3898], ["C", "1a", 0.6699, 0.5838, 0.9599], ["C", "1a", 0.706, 0.7391, 0.911], ["C", "1a", 0.7265, 0.4451, 0.8949], ["C", "1a", 0.7987, 0.7575, 0.7989], ["C", "1a", 0.8215, 0.46, 0.7823], ["C", "1a", 0.8563, 0.6181, 0.7354], ["C", "1a", 0.8797, 0.3114, 0.7174], ["C", "1a", 0.9784, 0.3075, 0.6116], ["H", "1a", 0.0732, 0.8525, 0.5323], ["H", "1a", 0.056, 0.2965, 0.2014], ["H", "1a", 0.1158, 0.4822, 0.3342], ["H", "1a", 0.1408, 0.007, 0.1573], ["H", "1a", 0.1625, 0.0679, 0.4093], ["H", "1a", 0.2087, 0.5872, 0.2058], ["H", "1a", 0.2392, 0.1232, 0.0379], ["H", "1a", 0.2005, 0.5477, 0.9419], ["H", "1a", 0.2811, 0.7687, 0.8206], ["H", "1a", 0.3297, 0.4014, 0.2594], ["H", "1a", 0.3356, 0.1987, 0.7856], ["H", "1a", 0.3952, 0.5373, 0.4371], ["H", "1a", 0.4413, 0.9834, 0.7066], ["H", "1a", 0.507, 0.7408, 0.224], ["H", "1a", 0.5203, 0.4193, 0.5903], ["H", "1a", 0.5412, 0.7347, 0.5953], ["H", "1a", 0.5973, 0.5719, 0.047], ["H", "1a", 0.6519, 0.2888, 0.4155], ["H", "1a", 0.6952, 0.3234, 0.9302], ["H", "1a", 0.7495, 0.0375, 0.3015], ["H", "1a", 0.8244, 0.8791, 0.761], ["H", "1a", 0.8383, 0.1952, 0.7586], ["H", "1a", 0.8493, 0.8625, 0.1302], ["H", "1a", 0.8486, 0.2238, 0.1595], ["H", "1a", 0.9267, 0.6324, 0.648], ["H", "1a", 0.9631, 0.0826, 0.9259], ["H", "1a", 0.9852, 0.345, 0.0589], ["H", "1a", 1.0211, 0.4185, 0.5643], ["O", "1a", 0.122, 0.1768, 0.447], ["O", "1a", 0.1197, 0.7143, 0.0055], ["O", "1a", 0.1334, 0.742, 0.501], ["O", "1a", 0.2207, 0.8776, 0.8532], ["O", "1a", 0.2451, 0.9008, 0.349], ["O", "1a", 0.2392, 0.4391, 0.9034], ["O", "1a", 0.3538, 0.6032, 0.7547], ["O", "1a", 0.5019, 0.8772, 0.0854], ["O", "1a", 0.6142, 0.0551, 0.9138], ["O", "1a", 0.7443, 0.5567, 0.4424], ["O", "1a", 0.8547, 0.7302, 0.2682], ["O", "1a", 1.0015, 0.0143, 0.5949], ["N", "1a", 0.5292, 0.6557, 0.2916], ["N", "1a", 0.8273, 0.9496, 0.0639], ["S", "1a", 0.6463, 0.9163, 0.9946], ["S", "1a", 0.7108, 0.6932, 0.3599]], "relaxed_in": "r²SCAN+rVV10", "starting_structure": "a measured one from the Crystallography Open Database"}, "values": {"r²SCAN_gap_without_the_coupling_eV": 2.71, "r²SCAN_gap_with_the_coupling_eV": 2.71, "valence_top_at": "zone-boundary point k = (0.5, 0, 0.5)", "conduction_bottom_at": "zone-boundary point k = (0.5, 0.5, 0)", "valence_spin_splitting_meV": 0, "valence_spin_splitting_coefficient_α_eV_Å": "under 0.05", "conduction_spin_splitting_meV": 0, "conduction_spin_splitting_coefficient_α_eV_Å": "under 0.05"}, "ground_state": {"method": "r²SCAN+rVV10", "program": "dft", "energy_above_hull_meV_per_atom": 206, "magnetic_order": "none"}, "notes_on_the_results": {"notes": ["Without the coupling, neither edge is a threefold level that lies clear of the other bands, so no split-off energy is given.", "Spins at the valence edge: the band's two branches lie within 1 meV of each other. Near the zone-boundary point k = (0.5, 0, 0.5) they have no splitting that is linear in k, or one with a coefficient under 0.05 eV Å.", "Spins at the conduction edge: the band's two branches lie within 1 meV of each other. Near the zone-boundary point k = (0.5, 0.5, 0) they have no splitting that is linear in k, or one with a coefficient under 0.05 eV Å."]}, "run_times": {"this_property": ["r²SCAN single point, 2 runs (69 atoms): 29 s (72 k-points) and 33 s (18 k-points) on 16 vCPUs.", "r²SCAN single point with band energies, 2 runs (69 atoms, 18 k-points): 37 s (bands at 96 k-points) and 46 s (bands at 29 k-points) on 16 vCPUs.", "r²SCAN+SOC single point with band energies (69 atoms, 18 k-points, with a search for the band edges over many further k-points): 2.0 min on 16 vCPUs (AMD EPYC).", "Together these used 71 vCPU-minutes."]}}